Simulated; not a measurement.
{"formula": "VSe", "space_group": "P6_3/mmc", "property": "quasiparticle band gap", "method": {"name": "G₀W₀ from r²SCAN, without phonons or spin–orbit coupling, but for the values that name the coupling", "program": "VASP 6.6.1", "known_error": "In our tests on 16 magnetic insulators of 3d metals, G₀W₀ from r²SCAN missed the measured gap, mostly an optical one, by 0.35 eV on average and by 1.1 at worst, and was usually too narrow."}, "notes": ["Whether the gap is direct is judged in the zone of the magnetic cell, which is 4 times as large as the crystal's primitive cell and folds its bands.", "VASP gives the quasiparticle levels, in the ground state's magnetic order, and our own scripts extrapolate them in k-points and basis and interpolate them between k-points.", "The remaining notes are on the crystal's structure and ground state.", "A non-collinear magnetic order, of which none was calculated, may be lower.", "r²SCAN can choose the wrong magnetic order, or give one to a crystal that really has none."], "caution": "Some of these results are doubtful; see the notes after them.", "structure": {"cell": {"a": 3.75, "c": 6.049}, "sites": [["V", "2a", 0, 0, 0], ["Se", "2c", "1/3", "2/3", 0.25]], "relaxed_in": "r²SCAN", "starting_structure": "a measured one from the Crystallography Open Database"}, "values": {"band_gap_eV": 1.79, "gap_type": "indirect, but nearly direct", "least_direct_gap_eV": 1.84, "numerical_error_eV": 0.17, "band_gap_with_spin_orbit_eV": 1.78, "band_gap_in_r²SCAN_eV": 1.35, "quasiparticle_weight_at_valence_top": 0.69, "quasiparticle_weight_at_conduction_bottom": 0.68}, "ground_state": {"method": "r²SCAN", "program": "our DFT code", "energy_above_hull_meV_per_atom": 0, "band_gap_eV": 1.32, "magnetic_order": "antiferromagnetic"}, "notes_on_the_results": {"notes": ["Other k-points, in another valley or along a flat band, lie so near an edge in energy that whether the gap is direct is too close to tell.", "By their charge within the atoms' spheres, at the nearest k-points that were calculated, the states at the top are 63% V d and 15% Se p, and those at the bottom 75% V d. In these runs r²SCAN's own gap is 1.35 eV. The electrons' permittivity ε∞, in the RPA on r²SCAN's orbitals, is 10.4 on the finest mesh, and 12.2 on the one before. The quasiparticles' weights Z are 0.69 at the top and 0.68 at the bottom.", "Convergence: meshes of 2 and 8 k-points, with the screening and the empty bands cut off at 100 eV, put the two edge states 1.85 eV apart. Extrapolating the mesh changes that by +0.01 eV, and extrapolating the basis by −0.07 eV. These steps are numerical, and only their sum is G₀W₀'s gap. The basis's effect was found by G₀W₀ from r²SCAN+U on a coarse mesh, in the chemical cell with parallel spins, with cutoffs of up to 400 eV, and carried to these states by a fit on their orbitals. The gap's numerical error is about ±0.17 eV, mostly from the basis.", "With spin–orbit coupling and the spins along c, the gap is 1.78 eV. The shifts are those of like states in PBEsol+U, at the edges' k-points and others near them in energy. They are found in a fixed potential, so any reordering of the d orbitals is left out. Self-consistent r²SCAN+U was tried first, but didn't finish, or didn't reach this state or find its like levels.", "The remaining notes are on the crystal's structure and ground state.", "Its volume ends 11% larger than in the measured structure from which it began, which is beyond the usual error.", "In its magnetic order, a distortion strains the crystal by up to 0.9% and shifts atoms by up to 0.08 Å, which is averaged out in the structure that is given."]}, "run_times": {"this_property": ["VASP, G₀W₀@r²SCAN quasiparticle energies with their ground state (16 atoms, 2 k-points, 816 bands, 100 eV screening cutoff, spin-polarised): 6.2 min on 16 vCPUs (Intel Xeon).", "VASP, G₀W₀@r²SCAN quasiparticle energies with their ground state (16 atoms, 2×2×2 k-mesh, 832 bands, 100 eV screening cutoff, spin-polarised): 37 min on 32 vCPUs (AMD EPYC).", "VASP, ground state for G₀W₀, unfinished (4 atoms, 2×2×2 k-mesh): 34 s on 16 vCPUs (Intel Xeon).", "VASP, G₀W₀@r²SCAN+U quasiparticle energies with ground states in r²SCAN and r²SCAN+U, 3 runs (4 atoms, 2×2×2 k-mesh, spin-polarised): from 70 s (208 bands, 100 eV screening cutoff) to 28 min (1,376 bands, 400 eV screening cutoff) on 16 vCPUs, summing to 35 min.", "VASP, r²SCAN+U band energies with and without spin–orbit coupling, including ground states in r²SCAN and r²SCAN+U, with its SCF unconverged (16 atoms, 2 k-points, spin-polarised): 62 min on 16 vCPUs (Intel Xeon).", "VASP, PBEsol+U band energies with and without spin–orbit coupling, including ground states in r²SCAN, r²SCAN+U and PBEsol+U (16 atoms, 2 k-points, spin-polarised): 18 min on 16 vCPUs (AMD EPYC).", "Together these used 52 vCPU-hours."]}}